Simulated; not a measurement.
{"formula": "CsTmZnTe3", "space_group": "Cmcm", "property": "point defect", "of": {"defect": "Tm vacancy"}, "method": {"name": "r²SCAN+rVV10 supercell at one k-point, searched from several starting structures in PBEsol, corrected for its size, and set against HSE06's band edges", "program": "VASP 6.6.1, with our DFT code for the band edges and the permittivity, and pydefect 0.10.1 for the correction", "known_error": "This sort of defect wasn't checked systematically, but donors' levels deeper than 0.1 eV were 0.4 eV from measured ones on average, and anion vacancies' 0.6 eV, and localised holes were up to 0.8 eV too deep; formation energies were 0.5 eV off for Schottky and Frenkel pairs, nearly all in halides, and a like calculation of neutral oxygen vacancies was 0.8 eV off."}, "notes": ["Charges from +1 to −3 were calculated, in a supercell of 48 atoms whose images lie 10.6 Å apart. There, at one mean-value k-point, away from Γ, VASP relaxed 23 defect structures with PBEsol, and then, with r²SCAN+rVV10, the best at each charge that the defect held. A relaxation stops, often at its first step in the second functional, once it is predicted to gain under 4 meV more in the first or 8 meV in the second, and that gain is counted. One that runs out of steps may have up to 50 meV left. The size correction (after Kumagai and Oba) uses a static permittivity of 7.1 to 13.5 by axis.", "The competing phases have Tm only as trivalent, so a real phase with another valence could raise the defect's least cost.", "At a charge of −1 or above, the vacancy's holes can bond the anions around it in many ways. So further starting structures brought those anions together, or moved one towards the empty site. The most promising new structures, if any, were also relaxed in r²SCAN+rVV10, and count where it finds them clearly lower. A still lower one isn't ruled out.", "The remaining notes are on the crystal's structure and ground state.", "Tm is calculated as trivalent, with its 4f electrons held in the core, so their moment and levels are left out. Its PAW file is pslibrary's, regenerated with an added f projector that was set by agreement with VASP.", "Tm's empty 4f level may really lie below the conduction band, and narrow the gap.", "The gap in r²SCAN+rVV10 is typically 20 to 30% too narrow, by our tests.", "With spin–orbit coupling a gap in r²SCAN+rVV10 is usually too narrow, so it needn't be nearer the real one than the gap without.", "The ground state's values with spin–orbit coupling are our DFT code's without it, plus the changes that VASP finds in r²SCAN, since our DFT code can't add it with our PAW files that hold 4f electrons in the core."], "caution": "Some of these results are doubtful; see the notes after them.", "structure": {"cell": {"a": 4.346, "b": 16.742, "c": 11.509}, "sites": [["Cs", "4c", 0, 0.2549, 0.25], ["Tm", "4a", 0, 0, 0], ["Zn", "4c", 0, 0.5401, 0.25], ["Te", "4c", 0, 0.9419, 0.25], ["Te", "8f", 0, 0.3784, 0.5547]], "relaxed_in": "r²SCAN+rVV10", "starting_structure": "a measured one from the Crystallography Open Database"}, "values": {"host_band_gap_eV": 2.09, "stable_charges": [1, -1, -2, -3], "further_charges_may_be_stable": true, "transition_levels": [{"charges": "+1/-1", "above_valence_band_eV": 0.52, "below_conduction_band_eV": 1.57}, {"charges": "-1/-2", "above_valence_band_eV": null, "below_conduction_band_eV": null}, {"charges": "-2/-3", "above_valence_band_eV": 1.16, "below_conduction_band_eV": 0.93, "kind": "hole localised at the defect"}], "formation_energy_with_fermi_level_at_valence_band_top_eV": {"+1": 1.4, "0": 2.08, "-1": 2.44, "-2": 3.09, "-3": 4.25}, "formation_energy_with_fermi_level_in_mid_gap_eV": 1.0, "growth_for_these_energies": {"favours_the_defect": "most", "chemical_potentials_from_elements_at_0_K_eV": {"Tm": -4.32}, "in_equilibrium_with": ["solid ZnTe from the Materials Project", "solid Cs₂Te₅ from the Materials Project", "solid Cs₂Zn₃Te₄ (structure by analogy)"]}, "opposite_growth": {"chemical_potentials_from_elements_at_0_K_eV": {"Tm": -2.37}, "in_equilibrium_with": ["solid CsTmTe₂ (structure by analogy)", "solid TmZn₁₂ from the Materials Project", "solid CsTm₃Te₅ (structure by analogy)"], "adds_to_formation_energy_eV": 1.95}, "unpaired_electrons_outside_4f_shells": {"+1": 0, "-1": 0, "-2": 1, "-3": 0}}, "ground_state": {"method": "r²SCAN+rVV10", "program": "our DFT code", "energy_above_hull_meV_per_atom": 0, "magnetic_order_without_4f_moments": "none"}, "notes_on_the_results": {"notes": ["Aligned by the mean electrostatic potential, HSE06's valence-band top lies 0.22 eV below r²SCAN+rVV10's, and its conduction-band bottom 0.16 eV above r²SCAN+rVV10's, whose gap is 1.71 eV with the supercell's settings. These values leave out spin–orbit coupling, which narrows the ground state's gap by 0.24 eV. The 4f electrons of Tm are held in the core, so any band edge, level or trapping that they would bring is left out. Unless it is said below, a deep level stays put while those edges move, so its depth changes by that edge's shift.", "The level (+1/−1) takes more than one electron at once (negative U), and there the charge 0 lies 0.16 eV higher. The level (−1/−2) isn't settled, since if the localised hole comes out too deep, it comes out too near the valence band. The crossing (−1/−3) doesn't depend on that, and lies 0.91 eV above the valence-band top. At the level (−2/−3) the hole is localised on a single Te (one with 3 Cs, 1 Tm and 1 Zn neighbours). Its energy is taken from the orbital that it empties, in the distorted cell with that orbital filled, since r²SCAN would spread it out, and moves with the valence-band top from r²SCAN to HSE06. In our tests holes that spread this far over their neighbours came out 0.2 to 0.3 eV too deep in a cell of the usual size.", "At a charge of −3, its 6 nearest Te (at first 3.04 Å away) move by up to 0.2 Å outwards and 0.1 Å inwards, and its 4 nearest Zn (at first 3.67 Å away) move about 0.15 Å inwards. At a charge of −1, its 6 nearest Te (at first 3.04 Å away) move by up to 0.2 Å outwards and 0.7 Å inwards, and its 4 nearest Zn (at first 3.67 Å away) move about 0.1 Å inwards, and two Te have formed a bond of 2.77 Å. At a charge of +1, one Te atom nearby moves 2.4 Å, into the empty site, and then has 4 Te at 2.99 to 3.11 Å and 2 Zn at 3.60 to 3.64 Å. At a charge of −2 the defect has the localised hole. 48% of its orbital is on one Te, with 18% in all on two more Te, up to 4.6 Å away. The first Te's bond to Zn, of 2.58 Å, lengthens by 0.04 Å, its bond to Tm, of 2.94 Å, lengthens by 0.12 Å, and its 3 bonds to Cs, of 3.75 to 3.95 Å, lengthen by 0.10 Å.", "The following capture's numbers are only for information, and aren't settled, since the carrier is loosely trapped, and in GaN such a one's emission came out 0.8 eV too low. At a charge of −2 the defect can capture an electron from the conduction-band bottom, which frees 0.93 eV. The atoms then move, by 4.1 amu^½ Å in mass-weighted distance, and give 0.26 eV to phonons, so the emission peaks at 0.67 eV. Of that relaxation, 0.11 eV is the correction for the cell's size, mostly for the ions' polarisation beyond it. The motion and its forces are only those within the cell. By the forces that set off that motion, the phonons' mean energy is 14 meV, and so the Huang–Rhys factor is 18. That makes the band 0.14 eV wide at half its height in the cold, and 0.28 eV at 300 K. The two states' parabolas cross 0.43 eV up, which is the classical barrier to capture without light. Any error in HSE06's gap passes into these energies.", "These numbers aren't settled, and are only for information. Counted from the valence-band top, the runs put the level (−1/−2) at 0.65 eV.", "With the Fermi level less than 0.67 eV below the conduction-band bottom its energy is below zero, so it would form until it had pushed the Fermi level back.", "The size correction reaches 1.8 eV, so the energy at a charge of −3 is less sure. The charge −2 is stable by only 0.25 eV, which is within this method's error, so it may not be stable at all. No charge more positive than +1 was calculated, though one was stable low in the gap for most such vacancies that we took further, so a level may be missing. At a charge of +1 it has in effect become Te on Tm's site beside a vacancy of Te. No barrier to that change was calculated, so a plain vacancy may persist, with other levels. Only the nearest neighbours are listed, so longer bonds may be left out.", "The remaining notes are on the crystal's structure and ground state.", "The ground state's band edges weren't searched for again with spin–orbit coupling, so its gap with that may be too wide."]}, "run_times": {"this_property": ["Our DFT code, r²SCAN single point, 2 runs (12 atoms): 7 s (24 k-points) and 13 s (120 k-points) on 4 vCPUs (AMD EPYC).", "Our DFT code, r²SCAN single point with band energies (12 atoms, 24 k-points, bands at 49 k-points): 9 s on 16 vCPUs (Intel Xeon).", "Our DFT code, r²SCAN single point with band energies, 2 runs (12 atoms): 7 s (24 k-points, bands at 8 k-points) and 18 s (81 k-points, bands at 4 k-points) on 4 vCPUs.", "Our DFT code, HSE06 single point with band energies (12 atoms, 24 k-points, bands at 1 k-point): 2.1 min on 16 vCPUs (Intel Xeon).", "Our DFT code, r²SCAN DFPT Γ-point phonons, permittivity and Born charges with their ground state (12 atoms, 48 k-points, 768-point k-mesh for the field's response in a reduced basis): 4.2 min on one H100 GPU.", "pydefect, finite-size charge corrections, 33 runs: 2 to 7 s each on 4 vCPUs, summing to 92 s.", "Its runs, timed or not, include those on the perfect crystal, and any on an element, but not those behind its hull of competing phases."]}}